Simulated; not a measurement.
{"series": "Co (in place of Cu) paired with another guest in Cu", "what_changes": "the other guest", "about": "These values are gathered from the members' own records, and the series may have further members that aren't given here. A pair of members is compared in the methods that have both. The methods disagree on it if two put it in opposite orders, each by more than any stated margin, and it's otherwise too close to tell if one is within that margin. Signs are counted likewise. A percentage is null where the mean size is within the margin. Agreement between methods doesn't show that they're right.", "quantities": [{"quantity": "the greatest binding energy among the forms calculated, positive where the two attract, in eV", "methods_and_checks": ["Plane-wave PAW DFT in VASP 6.6.1, at 0 K and with no zero-point energy, in one periodic supercell of the ideal crystal. The learned potential PET-MAD proposed starts, and r²SCAN relaxed them. PBEsol and RPBE are single points on those structures, scaled to each one's own volume, and might themselves prefer others. All three share r²SCAN's corrections for a denser k-mesh and for elastic images. Against five measured pairs of substitutional metals in Cu and Ag, r²SCAN's mean error is 0.03 eV (29%), and it missed our mark on their differences, so close members may be out of order. It binds six measured pairs with interstitial guests in Nb and Ta 8 to 80% too weakly, which met our mark for two interstitials, and missed it for an interstitial with a substitutional guest. Compounds haven't been checked. In three tests in Al and Cu, a larger cell moved r²SCAN's values by 0.001 to 0.08 eV (2 to 60%)."], "members": [{"member": "Al (in place of Cu)", "note": "r²SCAN's are 2.55 Å apart. Its own record lists doubts.", "r²SCAN": 0.036, "PBEsol": 0.142, "RPBE": 0.121}, {"member": "B (between the sites)", "note": "r²SCAN's are 1.83 Å apart. Its own record lists doubts.", "r²SCAN": 0.388, "PBEsol": 0.769, "RPBE": 0.682}, {"member": "C (between the sites)", "note": "r²SCAN's are 1.77 Å apart. Its own record lists doubts.", "r²SCAN": 0.554, "PBEsol": 1.001, "RPBE": 0.882}, {"member": "Cl (in place of Cu)", "note": "r²SCAN's are 2.37 Å apart. Its own record lists doubts.", "r²SCAN": 0.023, "PBEsol": 0.061, "RPBE": 0.035}, {"member": "Co (in place of Cu)", "note": "r²SCAN's are 2.52 Å apart. Its own record lists doubts.", "r²SCAN": 0.027, "PBEsol": 0.179, "RPBE": 0.175}, {"member": "F (in place of Cu)", "note": "r²SCAN's are 2.09 Å apart. Its own record lists doubts.", "r²SCAN": 0.065, "PBEsol": 0.022, "RPBE": 0.017}, {"member": "H (between the sites)", "note": "r²SCAN's are 1.82 Å apart. Its own record lists doubts.", "r²SCAN": 0.092, "PBEsol": 0.209, "RPBE": 0.179}, {"member": "Mn (in place of Cu)", "note": "r²SCAN's are 2.56 Å apart. Its own record lists doubts.", "r²SCAN": 0.046, "PBEsol": 0.189, "RPBE": 0.152}, {"member": "N (between the sites)", "note": "r²SCAN's are 1.79 Å apart. Its own record lists doubts.", "r²SCAN": 0.399, "PBEsol": 0.773, "RPBE": 0.655}, {"member": "O (between the sites)", "note": "r²SCAN's are 1.91 Å apart. Its own record lists doubts.", "r²SCAN": 0.199, "PBEsol": 0.277, "RPBE": 0.235}, {"member": "P (in place of Cu)", "note": "r²SCAN's are 4.38 Å apart. Its own record lists doubts.", "r²SCAN": 0.009, "PBEsol": 0.233, "RPBE": 0.166}, {"member": "S (in place of Cu)", "note": "r²SCAN's are 2.36 Å apart. Its own record lists doubts.", "r²SCAN": 0.027, "PBEsol": 0.19, "RPBE": 0.13}, {"member": "Ti (in place of Cu)", "note": "r²SCAN's are 2.48 Å apart. Its own record lists doubts.", "r²SCAN": 0.158, "PBEsol": 0.461, "RPBE": 0.385}], "agreement": {"margin": 0.02, "all methods": {"on_each_member's_sign": {"agree": 11, "disagree": 0, "too_close_to_tell": 2}, "on_each_pair's_order": {"agree": 52, "disagree": 9, "too_close_to_tell": 17}}, "PBEsol against r²SCAN": {"on_each_member's_sign": {"agree": 12, "disagree": 0, "too_close_to_tell": 1}, "on_each_pair's_order": {"agree": 53, "disagree": 9, "too_close_to_tell": 16}, "mean_difference": 0.191, "mean_absolute_difference_as_percent_of_the_mean_size": 127.0, "mean_absolute_difference_in_changes_between_members_as_percent_of_their_mean_size": 90.1}, "RPBE against r²SCAN": {"on_each_member's_sign": {"agree": 11, "disagree": 0, "too_close_to_tell": 2}, "on_each_pair's_order": {"agree": 54, "disagree": 6, "too_close_to_tell": 18}, "mean_difference": 0.138, "mean_absolute_difference_as_percent_of_the_mean_size": 93.3, "mean_absolute_difference_in_changes_between_members_as_percent_of_their_mean_size": 69.7}}}, {"quantity": "the binding energy of the closest form calculated (r²SCAN's lowest of any within 0.15 Å of the least distance), positive where the two attract, in eV", "methods_and_checks": ["Plane-wave PAW DFT in VASP 6.6.1, at 0 K and with no zero-point energy, in one periodic supercell of the ideal crystal. The learned potential PET-MAD proposed starts, and r²SCAN relaxed them. PBEsol and RPBE are single points on those structures, scaled to each one's own volume, and might themselves prefer others. All three share r²SCAN's corrections for a denser k-mesh and for elastic images. Against five measured pairs of substitutional metals in Cu and Ag, r²SCAN's mean error is 0.03 eV (29%), and it missed our mark on their differences, so close members may be out of order. It binds six measured pairs with interstitial guests in Nb and Ta 8 to 80% too weakly, which met our mark for two interstitials, and missed it for an interstitial with a substitutional guest. Compounds haven't been checked. In three tests in Al and Cu, a larger cell moved r²SCAN's values by 0.001 to 0.08 eV (2 to 60%)."], "members": [{"member": "Al (in place of Cu)", "note": "r²SCAN's are 2.55 Å apart. Its own record lists doubts.", "r²SCAN": 0.036, "PBEsol": 0.142, "RPBE": 0.121}, {"member": "B (between the sites)", "note": "r²SCAN's are 1.83 Å apart. Its own record lists doubts.", "r²SCAN": 0.388, "PBEsol": 0.769, "RPBE": 0.682}, {"member": "C (between the sites)", "note": "r²SCAN's are 1.77 Å apart. Its own record lists doubts.", "r²SCAN": 0.554, "PBEsol": 1.001, "RPBE": 0.882}, {"member": "Cl (in place of Cu)", "note": "r²SCAN's are 2.37 Å apart. Its own record lists doubts.", "r²SCAN": 0.023, "PBEsol": 0.061, "RPBE": 0.035}, {"member": "Co (in place of Cu)", "note": "r²SCAN's are 2.52 Å apart. Its own record lists doubts.", "r²SCAN": 0.027, "PBEsol": 0.179, "RPBE": 0.175}, {"member": "F (in place of Cu)", "note": "r²SCAN's are 2.09 Å apart. Its own record lists doubts.", "r²SCAN": 0.065, "PBEsol": -0.035, "RPBE": 0.015}, {"member": "H (between the sites)", "note": "r²SCAN's are 1.63 Å apart. Its own record lists doubts.", "r²SCAN": -0.14, "PBEsol": 0.04, "RPBE": 0.069}, {"member": "Mn (in place of Cu)", "note": "r²SCAN's are 2.56 Å apart. Its own record lists doubts.", "r²SCAN": 0.046, "PBEsol": 0.189, "RPBE": 0.152}, {"member": "N (between the sites)", "note": "r²SCAN's are 1.79 Å apart. Its own record lists doubts.", "r²SCAN": 0.399, "PBEsol": 0.773, "RPBE": 0.655}, {"member": "O (between the sites)", "note": "r²SCAN's are 1.91 Å apart. Its own record lists doubts.", "r²SCAN": 0.199, "PBEsol": 0.277, "RPBE": 0.235}, {"member": "P (in place of Cu)", "note": "r²SCAN's are 2.44 Å apart. Its own record lists doubts.", "r²SCAN": -0.004, "PBEsol": 0.233, "RPBE": 0.166}, {"member": "S (in place of Cu)", "note": "r²SCAN's are 2.36 Å apart. Its own record lists doubts.", "r²SCAN": 0.027, "PBEsol": 0.19, "RPBE": 0.13}, {"member": "Ti (in place of Cu)", "note": "r²SCAN's are 2.48 Å apart. Its own record lists doubts.", "r²SCAN": 0.158, "PBEsol": 0.461, "RPBE": 0.385}], "agreement": {"margin": 0.02, "all methods": {"on_each_member's_sign": {"agree": 10, "disagree": 2, "too_close_to_tell": 1}, "on_each_pair's_order": {"agree": 54, "disagree": 13, "too_close_to_tell": 11}}, "PBEsol against r²SCAN": {"on_each_member's_sign": {"agree": 10, "disagree": 2, "too_close_to_tell": 1}, "on_each_pair's_order": {"agree": 55, "disagree": 12, "too_close_to_tell": 11}, "mean_difference": 0.192, "mean_absolute_difference_as_percent_of_the_mean_size": 130.8, "mean_absolute_difference_in_changes_between_members_as_percent_of_their_mean_size": 82.7}, "RPBE against r²SCAN": {"on_each_member's_sign": {"agree": 10, "disagree": 1, "too_close_to_tell": 2}, "on_each_pair's_order": {"agree": 54, "disagree": 10, "too_close_to_tell": 14}, "mean_difference": 0.148, "mean_absolute_difference_as_percent_of_the_mean_size": 98.0, "mean_absolute_difference_in_changes_between_members_as_percent_of_their_mean_size": 62.3}}}]}